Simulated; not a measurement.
{"step": "Mo(CH3C(CH2)(CH3)N)* → Mo* + CH3C(CH2)(CH3)N*", "face": "Mo(321)", "about": "Part of a network of reactions for the thermal atomic layer deposition of Mo on itself. The slab was cut from the crystal at rev-vdW-DF2's lattice (a = 3.149 Å), and is 8.2 Å thick, with its lowest 45% of atoms held. It has narrow (110) terraces, between close-packed steps. In rev-vdW-DF2's tests of this slab with Cl, CO and an adatom, a finer k-mesh than the energies' moved an energy of adsorption by up to 0.02 eV (0.9%), a wider cell (where the site was the same) by 0.010 eV (0.5%), and more held layers by 0.007 eV (0.4%), where the percentages are of those energies' mean size.", "method": "Plane-wave PAW DFT in our DFT code. rev-vdW-DF2 made the structures and vibrations, from starts that learned potentials proposed, and r²SCAN+rVV10, optB88-vdW and RPBE are single points on those structures. optB88-vdW is close kin to rev-vdW-DF2, so their agreement shows little, and RPBE has no dispersion, so it binds large fragments too weakly. A star marks what is adsorbed. Each fragment is alone in its cell on a clean face, where a film that grows is crowded and rough. Energies are electronic, with no zero-point energy unless they say so. The slab is Mo66, with its lowest 30 atoms held, in a cell of 1.11 nm² by 25 Å, with a dipole correction. Its k-mesh is 2×2 shifted for structures and 3×3 for energies, which are extrapolated from a Gaussian smearing of 0.2 eV. Each energy had a search for lower electronic states. rev-vdW-DF2's also tested for a magnet, and the other methods have spin only where it found one. Wavenumbers are with the slab held still, so by the reduced mass the stretch of a bond to one of its atoms is too low, by up to about half where that atom is much the lighter. Reactants and products are each at their lowest found, and apart, from runs that aren't among those timed here. Atoms count as bonded within 1.22 times the sum of their covalent radii plus 0.1 Å, and hollows of different stacking aren't told apart.", "search": "The learned potential PET-MAD began 18 scans and 40 guesses with the bonds half made, and refined the lowest, which it also tried at 24 other places. Another learned potential climbed from 32 copies of the lowest tops. DFT tried 3 of the lowest paths, and a lower one may exist. Moves between sites and conformers are taken to be faster than the step. One calculator jumped between all these structures, which is the likely cause of any warning on its trajectory's energy.", "known_errors": ["Against 15 barriers of small molecules on Ru, Rh, Ir and NiAl, derived from measurements (three are those of functionals that match molecular beams, one of them RPBE), the mean absolute error was 0.41 eV (46% of the mean size) in rev-vdW-DF2, 0.50 (55%) in r²SCAN+rVV10, 0.35 (39%) in optB88-vdW and 0.16 (18%) in RPBE. On average rev-vdW-DF2 put the 7 from the gas 0.56 eV (77%) too low, the 5 splittings on the surface 0.29 eV (31%) too low and the 3 recombinations 0.28 eV (22%) too high. In rev-vdW-DF2, 29 differences between them of over 0.2 eV (0.87 on average) were 58% off, and 86% had the right sign. So rev-vdW-DF2 missed our pass mark (0.2 eV and 25%, with differences under 50% off and 85% right in sign). RPBE met it. Trends between faces are barely tested. No measured case had a halogen, a precursor or a large ligand, or was on Mo or a silicide.", "In all 26 whole reactions that were checked against tabulated enthalpies (of metal halides, carbonyls and RuO₄), all four methods put the way from the gaseous precursor to the film too far uphill, by a mean 1.6 to 1.9 eV a molecule (47% to 57% of the mean size). Their spread doesn't show this error, and how it's shared among the steps is unknown.", "A random 162 steps were searched again on PET-MAD alone, about three times as hard and from another seed. In rev-vdW-DF2 its top was over 0.1 eV lower (about 14% of a typical barrier) in 24, and that much higher in 11. Only 10 of the lower ones were converged saddles that lead to the products, and those were at most 0.5 eV lower.", "As a test of the program alone, VASP made r²SCAN+rVV10 single points on the same structures for 1099 steps of smaller fragments without spin. Its barriers differed from our DFT code's by a mean 0.004 eV (0.6% of their mean size), and by at most 0.03."], "outcome": "The top is a saddle that was converged on DFT's forces, with a negative curvature along its mode. DFT relaxations from its two sides gave the structures before and after it. Those could stop at 0.05 eV/Å, so either may be a shelf and no true minimum.", "top_above_the_reactants_eV": {"rev-vdW-DF2": 0.76, "r²SCAN+rVV10": 0.76, "optB88-vdW": 0.69, "RPBE": 0.3, "range": "0.46 eV, 73% of their mean size (0.07 eV without RPBE)"}, "reaction_energy_eV": {"rev-vdW-DF2": -0.14, "r²SCAN+rVV10": -0.13, "optB88-vdW": -0.18, "RPBE": -0.22, "range": "0.09 eV, 54% of their mean size (0.05 eV without RPBE)", "signs": "agree"}, "rates": {"about": "By transition-state theory, at kT/h over the highest in free energy of the top and the two sides, with no tunnelling, diffusion or count of equivalent paths. Where two fragments meet, a constant is per site, and is to be multiplied by both coverages. The adsorbate's atoms vibrate harmonically on a rigid slab, with imaginary modes and those under 50 cm⁻¹ raised to that, which understates the entropy of what is loosely bound.", "°C": [200, 300, 400], "forward": {"rev-vdW-DF2_zero_point_change_to_the_top_eV": 0.02, "rev-vdW-DF2_prefactor_over_the_top_at_300_°C_per_s": "2.2e+13", "log10_rate_constant_per_s": {"rev-vdW-DF2": [4.9, 6.5, 7.5], "r²SCAN+rVV10": [5.0, 6.5, 7.6], "optB88-vdW": [5.7, 7.1, 8.1], "RPBE": [9.9, 10.5, 11.0], "range": [5.0, 4.0, 3.5], "range_without_RPBE": [0.8, 0.6, 0.6]}}, "backward": {"rev-vdW-DF2_zero_point_change_to_the_top_eV": -0.01, "rev-vdW-DF2_prefactor_over_the_top_at_300_°C_per_s": "1.4e+13", "log10_rate_constant_per_s": {"rev-vdW-DF2": [3.6, 5.3, 6.5], "r²SCAN+rVV10": [3.8, 5.4, 6.6], "optB88-vdW": [3.9, 5.5, 6.7], "RPBE": [7.6, 8.6, 9.4], "range": [4.0, 3.3, 2.9], "range_without_RPBE": [0.3, 0.2, 0.2]}}}, "in_rev-vdW-DF2": {"apart": {"Mo(CH3C(CH2)(CH3)N)*": "Mo to 6 Mo; C to 1 Mo; H to 1 Mo; N to 3 Mo", "Mo*": "Mo to 6 Mo", "CH3C(CH2)(CH3)N*": "C to 2 Mo; H to 1 Mo; N to 3 Mo"}, "along_the_path": {"before": {"eV_against_the_top_on_the_structures_mesh": -0.08, "parting_Mo1–N14_Å": 2.15, "bonded": "Mo to 5 Mo; C to 2 Mo; C to 1 Mo; N to 2 Mo"}, "top": {"eV_against_the_top_on_the_structures_mesh": 0.0, "parting_Mo1–N14_Å": 2.56, "bonded": "Mo to 6 Mo; C to 2 Mo; C to 1 Mo; N to 2 Mo"}, "after": {"eV_against_the_top_on_the_structures_mesh": -0.36, "parting_Mo1–N14_Å": 3.65, "bonded": "Mo to 6 Mo; C to 2 Mo; C to 1 Mo; N to 2 Mo"}}, "at_the_top": {"bonds_to_the_slab_Å": {"Mo1–Mo(s)": [2.49, 2.5, 2.53, 2.7, 3.36, 3.37], "C2–Mo(s)": [2.26, 2.5], "C5–Mo(s)": [2.63], "N14–Mo(s)": [2.02, 2.05]}, "own_bonds_Å": {"C2–C5": 1.6, "C5–C6": 1.53, "C5–C10": 1.53, "Mo1–N14": 2.56, "C5–N14": 1.49}, "bader_charge_e": -1.16, "bader_charges_e": {"Mo1": 0.08, "C2": -0.45, "C5": 0.35, "C6": 0.03, "C10": 0.02, "N14": -1.19}, "work_function_eV": {"clean": 4.45, "with_it": 4.0}, "d_band_centre_of_the_bonded_atoms_when_clean_eV": -0.18, "largest_move_of_a_slab_atom_Å": 0.16, "wavenumbers_cm-1": "74i 49 80 103 127 142 195 230 271 279 325 346 407 430 504 531 553 694 829 902 922 969 983 1005 1098 1139 1195 1334 1349 1360 1415 1420 1433 1441 2890 2905 2935 2964 2971 2996 3007 3015", "structure_Å": "Mo1 0.00 0.00 0.71; C2 1.73 -4.34 2.01; H3 2.82 -4.29 2.21; H4 1.31 -5.20 2.55; C5 1.05 -3.00 2.55; C6 0.16 -3.31 3.75; H7 0.75 -3.72 4.58; H8 -0.34 -2.39 4.10; H9 -0.62 -4.04 3.47; C10 2.13 -1.98 2.92; H11 2.74 -2.36 3.75; H12 1.67 -1.03 3.23; H13 2.79 -1.78 2.06; N14 0.20 -2.43 1.46; Mo(s) -1.25 0.62 -1.41; Mo(s) 0.76 -1.29 -1.54; Mo(s) 1.70 1.18 -0.71; Mo(s) -0.31 3.07 -0.66; Mo(s) -3.29 -0.17 0.04; Mo(s) -1.33 -2.04 0.15; Mo(s) 0.68 -3.83 0.08; Mo(s) 2.61 -5.69 0.10"}}, "run_times": ["a search for a fragment's poses with the learned potential PET-MAD (80 atoms): 695 s on 16 vCPUs (Intel Xeon).", "a search for a step's saddles with the learned potential PET-MAD (80 atoms): 1,181 s on 16 vCPUs (Intel Xeon).", "rev-vdW-DF2 search for a saddle and its ends in our DFT code, with the learned potential PET-MAD choosing the steps (80 atoms): 2,333 s on 16 vCPUs (Intel Xeon).", "rev-vdW-DF2 relaxation of a slab in our DFT code (66 atoms): 29 s on 16 vCPUs (AMD EPYC).", "rev-vdW-DF2 single point on a slab in our DFT code, with a search for lower electronic states, 3 runs (66 to 80 atoms): 16 to 1,412 s each on 16 vCPUs (AMD EPYC, Intel Xeon).", "r²SCAN+rVV10 single point on a slab in our DFT code, with a search for lower electronic states, 2 runs (66 to 80 atoms): 117 to 179 s each on 16 vCPUs (AMD EPYC).", "optB88-vdW single point on a slab in our DFT code, with a search for lower electronic states, 2 runs (66 to 80 atoms): 36 to 58 s each on 16 vCPUs (AMD EPYC).", "RPBE single point on a slab in our DFT code, with a search for lower electronic states, 2 runs (66 to 80 atoms): 34 to 66 s each on 16 vCPUs (AMD EPYC, Intel Xeon).", "searches for saddles and their ends with a learned potential, and not DFT (80 atoms): 29 s on one shared H100.", "rev-vdW-DF2 force constants of an adsorbate by finite differences in our DFT code, 3 runs (80 atoms): 355 to 1,475 s each on 16 vCPUs (AMD EPYC, Intel Xeon)."]}